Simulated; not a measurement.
{"formula": "Sr2GeP2", "space_group": "P2_1/c", "property": "electric field gradients and quadrupole couplings", "method": {"name": "r²SCAN+rVV10", "program": "dft", "known_error": "In our tests on 74 crystals, 83 quadrupole couplings of various elements lay typically 10% from the measured ones, and within 25% four times in five, though small ones can be far off."}, "notes": ["The gradients are for atoms at rest. Vzz is the tensor's principal value of largest size. A coupling is the size of eQVzz/h, for the isotope's tabulated quadrupole moment Q (Stone, IAEA, INDC(NDS)-0833, 2021). A site's number counts its element's sites in the structure's order."], "caution": "The crystal's structure or ground state is in some doubt; see the notes after the results.", "structure": {"cell": {"a": 8.212, "b": 9.046, "c": 7.192, "beta": 105.63}, "sites": [["Sr", "4e", 0.0047, 0.1377, 0.2576], ["Sr", "4e", 0.474, 0.6636, 0.1002], ["Ge", "4e", 0.354, 0.036, 0.9777], ["P", "4e", 0.2309, 0.605, 0.6665], ["P", "4e", 0.2437, 0.1067, 0.6647]], "relaxed_in": "r²SCAN+rVV10", "starting_structure": "a guess, made by putting other elements into another crystal's structure, and relaxing or resizing it with learned potentials"}, "values": {"sites": {"Sr1": {"Vzz_1e21_V_per_m2": 0.74, "asymmetry": 0.76, "isotope": "87Sr", "quadrupole_coupling_size_MHz": 5.45, "highest_NQR_line_MHz": 0.864}, "Sr2": {"Vzz_1e21_V_per_m2": 2.58, "asymmetry": 0.58, "isotope": "87Sr", "quadrupole_coupling_size_MHz": 19.0, "highest_NQR_line_MHz": 3.08}, "Ge": {"Vzz_1e21_V_per_m2": 11.5, "asymmetry": 0.45, "Vzz_axis": "at 86° to its shortest bond (to P)", "isotope": "73Ge", "quadrupole_coupling_size_MHz": 54.5, "highest_NQR_line_MHz": 8.92}, "P1": {"Vzz_1e21_V_per_m2": 8.49, "asymmetry": 0.33}, "P2": {"Vzz_1e21_V_per_m2": 7.19, "asymmetry": 0.32}}}, "ground_state": {"method": "r²SCAN+rVV10", "program": "dft", "energy_above_hull_meV_per_atom": 20, "magnetic_order": "none"}, "notes_on_the_results": {"notes": ["By Löwdin's projections, Ge's p orbital along the axis of Vzz holds 0.82 electrons, and the two across it 0.90 each on average. These counts move charge from anions to cations, so they compare only between sites with like neighbours, and to about 0.03 electron. In our tests an imbalance of under 0.2 electron followed the gradient poorly.", "The remaining notes are on the crystal's structure and ground state.", "At its size, the gap in r²SCAN+rVV10 is typically 20 to 40% too narrow, by our tests, and can be under half the real one."]}, "run_times": {"this_property": ["r²SCAN+rVV10 single point with electric field gradients (20 atoms, 72 k-points): 17 s on 16 vCPUs (AMD EPYC).", "r²SCAN+rVV10 single point (20 atoms, 72 k-points): 27 s on 16 vCPUs (AMD EPYC).", "Together these used 12 vCPU-minutes."]}}